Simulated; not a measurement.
{"formula": "BaCaS2", "space_group": "R-3m", "property": "band gap under pressure", "method": {"name": "r²SCAN+rVV10, from cells of slightly less and more volume with the shape and atoms relaxed, at 0 K", "program": "dft", "known_error": "In our tests of r²SCAN on nine mostly stiff crystals without moments, the gap's dE/d ln V was on average 1.0 eV from the measured one and its dE/dP 7 meV per GPa, though a soft crystal's error per GPa can be many times that."}, "notes": ["The remaining notes are on the crystal's structure and ground state.", "The gap in r²SCAN+rVV10 is typically 20 to 30% too narrow, by our tests."], "structure": {"cell": {"a": 4.254, "c": 21.043}, "sites": [["Ba", "3a", 0, 0, 0], ["Ca", "3b", 0, 0, 0.5], ["S", "6c", 0, 0, 0.2408]], "relaxed_in": "r²SCAN+rVV10", "starting_structure": "a calculated one from the Alexandria database"}, "values": {"gap_slope_with_pressure_meV_per_GPa": -41.1, "gap_slope_with_log_volume_eV": 2.18, "least_direct_gap_slope_with_log_volume_eV": 2.08, "hydrostatic_bulk_modulus_GPa": 53.2}, "ground_state": {"method": "r²SCAN+rVV10", "program": "dft", "energy_above_hull_meV_per_atom": 50, "band_gap_eV": 2.41, "magnetic_order": "none"}, "notes_on_the_results": {"notes": ["With 2% less and more volume (steps of 0.02 in ln V), and the shape and atoms relaxed, the pressure changes by +1.11 and −1.02 GPa, which is a bulk modulus of 53.2 GPa. Each 1% of volume changes a by 0.36% and c by 0.29%.", "The r²SCAN+rVV10 gap changes by −45 meV when squeezed and by +42 meV when stretched, so dE/d ln V is 2.18 eV and dE/dP is −41.1 meV per GPa.", "The least direct gap changes by −43 meV when squeezed and by +40 meV when stretched, so its dE/d ln V is 2.08 eV and its dE/dP is −39.1 meV per GPa."]}, "run_times": {"this_property": ["r²SCAN+rVV10 relaxation in a fixed cell, 5 runs (4 atoms, 392 k-points): from 8 s (1 step) to 11 s (2 steps) on 4 vCPUs (AMD EPYC), summing to 48 s.", "r²SCAN+rVV10 single point with band energies, 3 runs (4 atoms, 108 k-points, bands at 39 k-points): 5 to 6 s each on 4 vCPUs (AMD EPYC), summing to 17 s.", "Together these used 4.3 vCPU-minutes."]}}